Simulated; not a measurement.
{"series": "surface segregation, as the dopant changes (its sublattice: cation sites; crystal: GaAs; face: (111)B-2×2; cover: none)", "what_changes": "the dopant", "about": "These values are gathered from the members' own records, and the series may have further members that aren't given here. A pair of members is compared in the methods that have both. The methods disagree on it if two put it in opposite orders, each by more than any stated margin, and it's otherwise too close to tell if one is within that margin. Signs are counted likewise. A percentage is null where the mean size is within the margin. Agreement between methods doesn't show that they're right.", "quantities": [{"quantity": "the segregation energy from a deep layer to the lowest site in the outermost layer of the atoms that it replaces, with any cover left in place, in eV", "methods_and_checks": ["Plane-wave PAW DFT on slabs in the DFT code, with no zero-point terms. The structures were relaxed with r²SCAN+rVV10, and any other method is a single point on those. This sort of step missed our check against measurements. Against 6 measured segregation enthalpies on Si(001) and Ge(001), r²SCAN+rVV10 was off by 0.29 eV on average (53% of their mean size), and too low in 4. On the same structures the error was 0.30 eV (53%) in HSE06-D3(BJ), 0.26 eV (47%) in rev-vdW-DF2, 0.28 eV (51%) in RPBE. Of 9 differences over 0.3 eV between those cases, r²SCAN+rVV10 had the right sign in 8, and was off by 0.39 eV (72%) on average. The references are all one laboratory's, from growth that may not have reached equilibrium, and no compound was checked. RPBE has no dispersion term, so can put a state that dispersion binds, as it does a large adsorbed molecule, far too high. The methods' agreement is therefore also counted without it. "], "members": [{"member": "Al", "r²SCAN+rVV10": 0.0, "HSE06-D3(BJ)": 0.0, "rev-vdW-DF2": 0.02, "RPBE": 0.02, "ωB97M-V": 0.0}, {"member": "B", "r²SCAN+rVV10": -0.52, "HSE06-D3(BJ)": -0.56, "rev-vdW-DF2": -0.45, "RPBE": -0.49, "ωB97M-V": -0.56}, {"member": "Be", "r²SCAN+rVV10": 0.0, "HSE06-D3(BJ)": -0.04, "rev-vdW-DF2": 0.02, "RPBE": -0.02}, {"member": "Cd", "note": "The program warned of one of its states in HSE06-D3(BJ).", "r²SCAN+rVV10": -0.15, "HSE06-D3(BJ)": -0.17, "rev-vdW-DF2": -0.13, "RPBE": -0.15}, {"member": "Ge", "note": "Its own record lists a doubt. The program warned of one of its states in rev-vdW-DF2 and RPBE.", "r²SCAN+rVV10": -0.3, "HSE06-D3(BJ)": -0.3, "rev-vdW-DF2": -0.22, "RPBE": -0.34}, {"member": "In", "r²SCAN+rVV10": -0.19, "HSE06-D3(BJ)": -0.18, "rev-vdW-DF2": -0.17, "RPBE": -0.17, "ωB97M-V": -0.19}, {"member": "Mg", "note": "Its own record lists a doubt.", "r²SCAN+rVV10": -0.06, "HSE06-D3(BJ)": -0.24, "rev-vdW-DF2": 0.19, "RPBE": 0.23}, {"member": "Si", "note": "Its own record lists a doubt. The program warned of one of its states in rev-vdW-DF2 and RPBE.", "r²SCAN+rVV10": -0.41, "HSE06-D3(BJ)": -0.5, "rev-vdW-DF2": -0.17, "RPBE": -0.24}, {"member": "Sn", "note": "On a finer k-mesh, r²SCAN+rVV10 gives -0.43 eV.", "r²SCAN+rVV10": -0.48, "HSE06-D3(BJ)": -0.53, "rev-vdW-DF2": -0.23, "RPBE": -0.26}, {"member": "Zn", "note": "Its own record lists a doubt.", "r²SCAN+rVV10": 0.12, "HSE06-D3(BJ)": -0.09, "rev-vdW-DF2": 0.37, "RPBE": 0.37}], "agreement": {"margin": 0.03, "all methods but RPBE": {"on_each_member's_sign": {"agree": 6, "disagree": 2, "too_close_to_tell": 2}, "on_each_pair's_order": {"agree": 32, "disagree": 7, "too_close_to_tell": 6}}, "all methods": {"on_each_member's_sign": {"agree": 6, "disagree": 2, "too_close_to_tell": 2}, "on_each_pair's_order": {"agree": 32, "disagree": 8, "too_close_to_tell": 5}}, "HSE06-D3(BJ) against r²SCAN+rVV10": {"on_each_member's_sign": {"agree": 7, "disagree": 1, "too_close_to_tell": 2}, "on_each_pair's_order": {"agree": 37, "disagree": 4, "too_close_to_tell": 4}, "mean_difference": -0.062, "mean_absolute_difference_as_percent_of_the_mean_size": 28.7, "mean_absolute_difference_in_changes_between_members_as_percent_of_their_mean_size": 31.7}, "rev-vdW-DF2 against r²SCAN+rVV10": {"on_each_member's_sign": {"agree": 7, "disagree": 1, "too_close_to_tell": 2}, "on_each_pair's_order": {"agree": 39, "disagree": 3, "too_close_to_tell": 3}, "mean_difference": 0.122, "mean_absolute_difference_as_percent_of_the_mean_size": 54.7, "mean_absolute_difference_in_changes_between_members_as_percent_of_their_mean_size": 46.1}, "ωB97M-V against r²SCAN+rVV10": {"on_each_member's_sign": {"agree": 2, "disagree": 0, "too_close_to_tell": 1}, "on_each_pair's_order": {"agree": 3, "disagree": 0}, "mean_difference": -0.0133, "mean_absolute_difference_as_percent_of_the_mean_size": 5.6, "mean_absolute_difference_in_changes_between_members_as_percent_of_their_mean_size": 7.7}, "RPBE against r²SCAN+rVV10": {"on_each_member's_sign": {"agree": 7, "disagree": 1, "too_close_to_tell": 2}, "on_each_pair's_order": {"agree": 38, "disagree": 4, "too_close_to_tell": 3}, "mean_difference": 0.094, "mean_absolute_difference_as_percent_of_the_mean_size": 47.5, "mean_absolute_difference_in_changes_between_members_as_percent_of_their_mean_size": 53.8}}}, {"quantity": "the segregation energy from a deep layer to the lowest site in the second outermost layer of the atoms that it replaces, with any cover left in place, in eV", "methods_and_checks": ["Plane-wave PAW DFT on slabs in the DFT code, with no zero-point terms. The structures were relaxed with r²SCAN+rVV10, and any other method is a single point on those. This sort of step missed our check against measurements. Against 6 measured segregation enthalpies on Si(001) and Ge(001), r²SCAN+rVV10 was off by 0.29 eV on average (53% of their mean size), and too low in 4. On the same structures the error was 0.30 eV (53%) in HSE06-D3(BJ), 0.26 eV (47%) in rev-vdW-DF2, 0.28 eV (51%) in RPBE. Of 9 differences over 0.3 eV between those cases, r²SCAN+rVV10 had the right sign in 8, and was off by 0.39 eV (72%) on average. The references are all one laboratory's, from growth that may not have reached equilibrium, and no compound was checked. RPBE has no dispersion term, so can put a state that dispersion binds, as it does a large adsorbed molecule, far too high. The methods' agreement is therefore also counted without it. "], "members": [{"member": "Al", "r²SCAN+rVV10": -0.01, "HSE06-D3(BJ)": -0.01, "rev-vdW-DF2": 0.0, "RPBE": 0.0, "ωB97M-V": -0.01}, {"member": "B", "r²SCAN+rVV10": 0.12, "HSE06-D3(BJ)": 0.13, "rev-vdW-DF2": 0.1, "RPBE": 0.09, "ωB97M-V": 0.14}, {"member": "Be", "r²SCAN+rVV10": 0.06, "HSE06-D3(BJ)": 0.06, "rev-vdW-DF2": 0.06, "RPBE": 0.05}, {"member": "Cd", "r²SCAN+rVV10": -0.09, "HSE06-D3(BJ)": -0.1, "rev-vdW-DF2": -0.1, "RPBE": -0.1}, {"member": "Ge", "note": "Its own record lists a doubt. The program warned of one of its states in RPBE.", "r²SCAN+rVV10": -0.08, "HSE06-D3(BJ)": -0.05, "rev-vdW-DF2": -0.12, "RPBE": -0.15}, {"member": "In", "r²SCAN+rVV10": -0.07, "HSE06-D3(BJ)": -0.07, "rev-vdW-DF2": -0.07, "RPBE": -0.07, "ωB97M-V": -0.08}, {"member": "Mg", "note": "Its own record lists a doubt.", "r²SCAN+rVV10": -0.08, "HSE06-D3(BJ)": -0.09, "rev-vdW-DF2": -0.09, "RPBE": -0.09}, {"member": "Si", "note": "Its own record lists a doubt.", "r²SCAN+rVV10": -0.01, "HSE06-D3(BJ)": 0.0, "rev-vdW-DF2": 0.03, "RPBE": 0.01}, {"member": "Sn", "note": "On a finer k-mesh, r²SCAN+rVV10 gives -0.07 eV.", "r²SCAN+rVV10": -0.1, "HSE06-D3(BJ)": -0.09, "rev-vdW-DF2": -0.07, "RPBE": -0.08}, {"member": "Zn", "note": "Its own record lists a doubt.", "r²SCAN+rVV10": -0.01, "HSE06-D3(BJ)": -0.02, "rev-vdW-DF2": -0.02, "RPBE": -0.02}], "agreement": {"margin": 0.03, "all methods but RPBE": {"on_each_member's_sign": {"agree": 7, "disagree": 0, "too_close_to_tell": 3}, "on_each_pair's_order": {"agree": 30, "disagree": 1, "too_close_to_tell": 14}}, "all methods": {"on_each_member's_sign": {"agree": 7, "disagree": 0, "too_close_to_tell": 3}, "on_each_pair's_order": {"agree": 30, "disagree": 3, "too_close_to_tell": 12}}, "HSE06-D3(BJ) against r²SCAN+rVV10": {"on_each_member's_sign": {"agree": 7, "disagree": 0, "too_close_to_tell": 3}, "on_each_pair's_order": {"agree": 31, "disagree": 0, "too_close_to_tell": 14}, "mean_difference": 0.003, "mean_absolute_difference_as_percent_of_the_mean_size": 14.3, "mean_absolute_difference_in_changes_between_members_as_percent_of_their_mean_size": 17.3}, "rev-vdW-DF2 against r²SCAN+rVV10": {"on_each_member's_sign": {"agree": 7, "disagree": 0, "too_close_to_tell": 3}, "on_each_pair's_order": {"agree": 31, "disagree": 0, "too_close_to_tell": 14}, "mean_difference": -0.001, "mean_absolute_difference_as_percent_of_the_mean_size": 27.0, "mean_absolute_difference_in_changes_between_members_as_percent_of_their_mean_size": 33.2}, "ωB97M-V against r²SCAN+rVV10": {"on_each_member's_sign": {"agree": 2, "disagree": 0, "too_close_to_tell": 1}, "on_each_pair's_order": {"agree": 3, "disagree": 0}, "mean_difference": 0.00333, "mean_absolute_difference_as_percent_of_the_mean_size": 15.0, "mean_absolute_difference_in_changes_between_members_as_percent_of_their_mean_size": 15.8}, "RPBE against r²SCAN+rVV10": {"on_each_member's_sign": {"agree": 7, "disagree": 0, "too_close_to_tell": 3}, "on_each_pair's_order": {"agree": 32, "disagree": 0, "too_close_to_tell": 13}, "mean_difference": -0.009, "mean_absolute_difference_as_percent_of_the_mean_size": 30.2, "mean_absolute_difference_in_changes_between_members_as_percent_of_their_mean_size": 35.3}}}]}